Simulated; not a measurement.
{"film": "Ir", "face": "Ir(211)", "precursor": "Ir(CH2CHCHCH2)Cp", "co_reactants": ["NH3"], "abbreviations": {"CpH": "cyclopentadiene, C5H6", "Cp": "cyclopentadienyl, C5H5"}, "about": "A calculated cycle of thermal atomic layer deposition (ALD), in growth on one face of the film itself, so it says nothing of nucleation on another material. Its values are calculated, and use a measurement only where they say so. The precursor and the process may never have been tried, and volatility wasn't calculated. * marks an adsorbed species, (g) a gas and (s) a solid. Formulas show which atoms are joined, and no multiple bonds.", "caveat": "In rev-vdW-DF2's tests of this slab with Cl, CO and an adatom, a finer k-mesh than the energies' moved an energy of adsorption by up to 0.008 eV (0.4%), a wider cell (where the site was the same) by 0.009 eV (0.5%), and more held layers by 0.02 eV (1.2%), where the percentages are of those energies' mean size.", "series": ["Thermal ALD on Ir(211) with NH3, in which the metal's precursor changes", "Thermal ALD on Ir(211) from Ir(CH2CHCHCH2)Cp, in which the co-reactant changes", "Thermal ALD from Ir(CH2CHCHCH2)Cp and NH3, in which the film or its face changes"], "conditions": "Ir(CH2CHCHCH2)Cp at 10 Pa for 2 s, then NH3 at 100 Pa for 10 s, each followed by 5 s in vacuum.", "method": {"slab": "The slab was cut from the crystal at rev-vdW-DF2's lattice (a = 3.859 Å), and is 8.5 Å thick, with its lowest 50% of atoms held. It has (111) terraces three atoms wide, between (100) steps.", "dft": "Plane-wave PAW DFT in our DFT code. Each adsorbed fragment and each step was calculated alone on a slab about 11 to 14 Å wide. Learned potentials proposed poses and paths, and rev-vdW-DF2 gave the structures and the adsorbates' harmonic vibrations. r²SCAN+rVV10, optB88-vdW and RPBE are single points on those. optB88-vdW is close kin to rev-vdW-DF2, so their agreement shows little. RPBE has no dispersion, and can leave a molecule unbound on those structures, which acts as a false barrier to its landing, so its kinetics means little for bulky precursors.", "network": "The steps were listed by rule: the loss of each ligand, the scissions of small fragments, chosen transfers of H and of ligands, and the ways to volatile products. A step outside that list may be faster. A metal complex or silane that any of our cycles doses is taken only in the pose in which it lands, even where a step makes it on the face. Some have a form that is lower by 0.2 to about 2 eV, so such a step can be far too slow. A larger ligand breaks down only by the one or two routes that a rough search with the learned potential PET-MAD found easiest, and takes H in one order. That choice matters: for one Ru precursor, adding other cycles' carbon fragments cut the growth 7 to 600 times, and the precursor's own deposition thousands of times.", "rates": "Harmonic transition-state theory, on the adsorbates' own modes less a saddle's lowest, with those under 50 cm⁻¹ raised to that, and ideal gases with their full entropy. There's no tunnelling, and equivalent paths count once. Diffusion and a molecule's landing in its adsorbed state are assumed to have no barrier. An atom joins or leaves a solid, with no barrier, as a bare adatom. On a flat face a lone one usually lies well above the solid, so the last ligand may leave more easily at a real step or island. A metal atom can also do so with one of the face's O, as at a kink, and in a further run with one halogen. Either can give etching, which may or may not be real. Where DFT's layers of a compound film's own elements, or of Al or Zn, gather into islands, atoms also pass straight between those and the solids, which can speed etching as well as growth, though a step's values are a lone adatom's. Other atoms first have to leave theirs.", "simulation": "Our own mean-field rate equations, with 15 sites a nm² and nothing fitted to measurements, ran from the clean face for up to 100 cycles. Residues can go on building up for thousands, so even a growth that isn't marked as still changing may later fall, or stop. By-products never return, one with a metal, Si or B but no C or H leaves no faster than its vapour pressure in that functional allows (where it isn't also a reactant, and the calculated solids and 100 Pa of O2 can make it up; RPBE's is often many powers of ten above the others', and can give false etching), and the face keeps its structure. In a cycle, residues stay on top and block the face, and a solid that their chemical potentials favour is only noted. The precursor was also run by itself, on the steps that all its cycles on this face share, and once more with its metal's carbides, nitrides, oxides and phosphides free to grow and one atomic layer of the film within reach. Any carbon of its own can also become graphite, with no barrier, in a third such run, and in no other. In those three its own O, and its N except on a nitride, are crowded as its other fragments are. No other solid has a surface of its own, so the model can miss the growth of an oxide that ends a real window. The cycles ended sooner only where they repeated exactly, or were very slow to integrate. Any others are marked as still changing if their deposit varied by over 5% plus 0.005 atoms a nm² in the last 30, unless they swing. A swing's mean can depend on the time steps. Bare foreign adatoms that are under 1e-20 a site name no solid, unless the face also holds islands of them, or bare carbon chains.", "crowding": "A fragment's binding weakens as in DFT's layers of it, or of one with the same two or more atoms other than H, and steeply beyond the densest, which a small cell can make too sharp for a large ligand. Any other, and NH3, is raised by the layer's spreading pressure times its van der Waals footprint, and if it's volatile by at most its binding. Any attraction in DFT's layers is left out, unless single atoms gather into islands. A gas with a calculated vapour pressure counts as volatile above 1e-4 Pa, a sharp switch that can itself start or stop the growth. Only this cycle's own layers lend their curves, so another cycle on this face may crowd the same fragment differently. A molecule that may lie on top of the layer takes almost no room, so one that evaporates slowly can pile up past a layer. A metal complex's saddle is raised as its reactants are, and any other by the mean of its two sides. There are no hydrogen bonds between unlike species, so NH3 and H2O are hindered too much. In 5678 of our rev-vdW-DF2 calculations of a fragment or a saddle in a layer of another, made after this rule was chosen, the mean rise was 0.52 eV, and 0.80 eV by this rule, whose mean error was 0.50 eV (77% of the rises' mean size). 40% of those layers were of O, CO, Cl or F, and 75% on pure metals. A full layer can jam, since a step's products need their whole size in it, which can give a false lack of growth. Growth can be very sensitive to those sizes: making one residue 7% smaller cut one cycle's a hundredfold, and giving fragments that differ only in H their own sizes, in place of one, moved some onsets by over 200 K, in several functionals alike. The model also assumes that H crowds only H, that bare metal atoms crowd only each other, that a co-reactant's own O, N, halogen, Si, B, Al or Zn species crowd only each other (but for O beside a halide or oxide precursor), and that all the rest crowd each other. In DFT's layers those groups do crowd each other. The assumption stands in for a real layer's defects and for reactions on top of it, so the groups' amounts can add up to more than a real face holds. One further run has a single group. Where a layer was calculated in two cells, and its lone fragment binds more strongly in the wider one than in the narrower, that gain is left out, as is any smaller repulsion."}, "checks_against_measurements": ["This model missed our pass mark against published processes (70% of each outcome right, and temperatures within 50 K, better than guessing their median and 75% in order). So did an earlier version, whose cases guided its changes. It ran at its own doses, on flat faces, and is fitted to no case, but wasn't built blind to any. Growth counted, self-limited or not, at any temperature that the paper tried, unless one foreign solid stayed favoured. The figures are rev-vdW-DF2's. Its new cases are too few for a pass. Of 6 processes that grew the metal, it grew it in 3, but all of those are just old cases with one more dose. In 6 that grew an oxide or a nitride, it grew no metal, but nothing else either. For 7 precursors, its temperatures of decomposition were a mean 219 K from the published ones (42% of the absolute temperature; +162 K with its sign), or 120 K (23%; +40 K) if their carbon can become graphite, against 85 K for guessing their median. Many of the published ones are only upper bounds, and one is disputed. On the old cases, which are no test of the changes, it grew the metal in 19 of the 24 that did (RPBE in 4, and rev-vdW-DF2 in 2 if every adsorbate crowds every other), and wrongly in 3 of the 11 that didn't. It was off by 78 K (16%; +58 K) in 18 lowest reported temperatures of growth, against 47 K for guessing, and by 267 K (50%; +255 K) in 8 of decomposition, or 126 K (24%; +37 K) with graphite, against 86 K. Temperatures outside 50 to 650 °C count as those ends, and without graphite 9 of the 15 precursors didn't decompose below 650 °C. Most of the processes that grew the metal burn the ligands of Ru, Rh or Ir, and none confirms the model's growth from a chloride, or of a silicide or an aluminide.", "Against the tabulated enthalpies of 26 whole reactions of 12 precursors (halides, carbonyls and RuO₄), for each molecule of precursor, the mean absolute error was 1.57 eV (47% of the mean size) in rev-vdW-DF2, 1.59 (47%) in r²SCAN+rVV10, 1.94 (57%) in optB88-vdW and 1.76 (52%) in RPBE. Every one was too far uphill in every method, so the methods' spread doesn't show this error. VASP repeated three of them in all but RPBE, and was a further 0.05 to 0.36 eV uphill (2% to 13% of the error). In rev-vdW-DF2, 93 differences between them of over 0.3 eV (5.1 on average) were 15% off, and 95% had the right sign. So rev-vdW-DF2 missed our pass mark (0.5 eV and 15%). For 3 that burn two precursors' ligands, the mean absolute error was 5.53 eV (8.9% of the mean size) in rev-vdW-DF2, 4.46 (7.1%) in r²SCAN+rVV10, 5.67 (9.1%) in optB88-vdW and 4.88 (7.8%) in RPBE. So rev-vdW-DF2 missed our pass mark (the same).", "Against 15 barriers of small molecules on Ru, Rh, Ir and NiAl, derived from measurements (three are those of functionals that match molecular beams, one of them RPBE), the mean absolute error was 0.41 eV (46% of the mean size) in rev-vdW-DF2, 0.50 (55%) in r²SCAN+rVV10, 0.35 (39%) in optB88-vdW and 0.16 (18%) in RPBE. On average rev-vdW-DF2 put the 7 from the gas 0.56 eV (77%) too low, the 5 splittings on the surface 0.29 eV (31%) too low and the 3 recombinations 0.28 eV (22%) too high. In rev-vdW-DF2, 29 differences between them of over 0.2 eV (0.87 on average) were 58% off, and 86% had the right sign. So rev-vdW-DF2 missed our pass mark (0.2 eV and 25%, with differences under 50% off and 85% right in sign). RPBE met it. Trends between faces are barely tested. No measured case had a halogen, a precursor or a large ligand, or was on Mo or a silicide.", "Against 9 binding energies of H, O and small molecules on Ru, Rh and Ir, derived from measurements, the mean absolute error was 0.33 eV (29% of the mean size) in rev-vdW-DF2, 0.49 (43%) in r²SCAN+rVV10, 0.33 (29%) in optB88-vdW and 0.29 (25%) in RPBE. In rev-vdW-DF2, all of them were too strong. RPBE's error is mostly that of NH₃ and two alkanes, which it binds too weakly or not at all. In rev-vdW-DF2, 7 differences between them of over 0.2 eV (0.61 on average) were 25% off, and 100% had the right sign. So rev-vdW-DF2 missed our pass mark (0.2 eV and 25%, with differences under 50% off and 85% right in sign). Trends between faces are barely tested. No measured case had a halogen, a precursor or a large ligand, or was on Mo or a compound."], "this_network": {"fragments": 72, "steps": {"with a saddle": 98, "with no saddle on their lowest proposed path": 1}, "layers": 14}, "how_steps_are_given": "Each functional's list is the reaction energy and the barrier (electronic, in eV), and log10 of the rate constant per second at 200, 300 and 400 °C. All are for the bare face, and count from reactants that lie apart, so crowding changes them. A rate is the constant times each reactant's coverage, and a landing's is for one site at its dose's pressure. The bonds and the prefactor are rev-vdW-DF2's, and the prefactor goes with the electronic barrier at 300 °C. The lists of fastest steps rank only scissions, chosen transfers and desorption, and not additions or most other reverse steps, which may be faster.", "cycle": {"simulation": "rev-vdW-DF2's at 375 °C", "outcome": "self-limited growth", "its last cycle's balance for each Ir atom, to two figures, without traces but with side reactions, which an endless supply of gas can make huge": "Ir(CH2CHCHCH2)Cp(g) + 11000 NH3(g) → Ir(s) + 0.58 CpH(g) + 0.67 CH2CHCHCH2(g) + 0.31 CH2CHCCH(g) + 2.2 HCN(g) + 16000 H2(g) + 5400 N2(g)", "doubt": "For its gases to leave at 375 °C, the model's crowding has to weaken their binding: CH2CHCCH's by at least 1.5 eV. On a real face they may stay, or react in another way.", "route": "One closed route along that cycle's net flows, for one unit of Ir. Others run beside it, so its net reaction needn't be the balance.", "net": {"reaction": "Ir(CH2CHCHCH2)Cp(g) + 5/4 NH3(g) → Ir(s) + 3/4 CpH(g) + CH2CHCHCH2(g) + 5/4 HCN(g) + 3/2 H2(g)", "electronic energy, and free energy at 200, 300 and 400 °C with each gas at 1 bar, in eV": {"rev-vdW-DF2": [1.88, -0.23, -0.58, -0.93], "r²SCAN+rVV10": [2.25, 0.15, -0.21, -0.56], "optB88-vdW": [1.65, -0.45, -0.8, -1.16], "RPBE": [1.73, -0.38, -0.73, -1.08]}, "agreement": "The functionals agree on the sign at 300 °C, where they differ by up to 0.59 eV, or 102% of its mean size.", "by_other_methods": {"about": "Enthalpy at 298 K, partly from measurement. The gases and the solid's free atoms are in each method, in Gaussians, with rev-vdW-DF2's vibrations. The atoms condense by their elements' measured enthalpies of sublimation (CRC Handbook, 2000), and a compound forms from its elements in rev-vdW-DF2. It has no spin–orbit coupling, whose lowering of a heavy atom would put deposition further downhill. No rate or simulation uses it. Against the tabulated enthalpies of 12 reductions of gaseous halides and oxides by H₂, the mean absolute error was 0.46 eV (20% of the mean size) in ωB97M-V, 0.55 (23%) in ωB97M(2) and 0.35 (15%) in CCSD(T). So ωB97M-V missed our pass mark (0.5 eV and 15%). On the 26 reactions by which the slabs' methods were checked, the mean absolute error was 0.72 eV (21% of the mean size) in ωB97M-V, 0.85 (25%) in ωB97M(2) and 0.32 (9.4%) in CCSD(T). On the 3 that burn ligands, the mean absolute error was 1.68 eV (2.7% of the mean size) in ωB97M-V, 1.68 (2.7%) in ωB97M(2) and 0.32 (2.1%) in CCSD(T) (on the 1 that gave a value). No scored case had Rh or Ir.", "enthalpy_at_25_°C_eV": {"CCSD(T)": 1.9, "ωB97M-V": 1.87, "ωB97M(2)": 2.58}}}, "doses": [{"dose": "Ir(CH2CHCHCH2)Cp", "sum": "Ir(CH2CHCHCH2)Cp(g) → Ir(s) + 3/4 CpH(g) + CH2CHCHCH2(g) + 1/4 CCHCHCC*", "steps": [{"step": "Ir(CH2CHCHCH2)Cp(g) → Ir(CH2CHCHCH2)(Cp)*", "rev-vdW-DF2": [-4.46, 0.0, 3.7, 3.6, 3.6], "r²SCAN+rVV10": [-5.11, 0.0, 3.7, 3.6, 3.6], "optB88-vdW": [-4.29, 0.0, 3.7, 3.6, 3.6], "RPBE": [-1.84, 0.0, 3.7, 3.6, 3.6]}, {"step": "Ir(CH2CHCHCH2)(Cp)* → Ir(Cp)* + CH2CHCHCH2*", "rev-vdW-DF2": [-1.85, 0.16, 11.8, 12.1, 12.3], "r²SCAN+rVV10": [-1.88, 0.16, 11.9, 12.1, 12.3], "optB88-vdW": [-1.89, 0.17, 11.8, 12.0, 12.2], "RPBE": [-2.25, 0.14, 12.1, 12.3, 12.4], "bonds_at_the_saddle": "Ir–C 2.67 Å", "log10_prefactor": 13.5}, {"step": "Ir(Cp)* → Ir* + (Cp)*", "note": "Its lowest proposed path only rose, with no saddle, so the barrier is a lower bound for that path.", "rev-vdW-DF2": [-0.03, 0.61, 6.9, 8.0, 8.7], "r²SCAN+rVV10": [-0.06, 0.65, 6.4, 7.6, 8.4], "optB88-vdW": [-0.01, 0.54, 7.6, 8.5, 9.2], "RPBE": [0.07, 0.66, 6.3, 7.5, 8.3], "log10_prefactor": 13.3}, {"step": "(Cp)* → cyclo[CCHCHCHCH]* + H*", "times": "1/4", "rev-vdW-DF2": [0.11, 1.16, 2.7, 4.6, 6.0], "r²SCAN+rVV10": [-0.1, 1.06, 3.8, 5.5, 6.7], "optB88-vdW": [0.25, 1.3, 1.2, 3.4, 4.9], "RPBE": [0.51, 1.56, -1.6, 1.1, 3.0], "bonds_at_the_saddle": "C–H 1.48 Å", "log10_prefactor": 14.8}, {"step": "cyclo[CCHCHCHCH]* → CHCHCHCHC*", "times": "1/4", "rev-vdW-DF2": [-0.24, 1.07, 1.9, 3.9, 5.2], "r²SCAN+rVV10": [-0.19, 1.06, 2.0, 4.0, 5.3], "optB88-vdW": [-0.29, 1.13, 1.3, 3.3, 4.8], "RPBE": [-0.46, 1.06, 2.0, 4.0, 5.3], "bonds_at_the_saddle": "C–C 2.01 Å", "log10_prefactor": 13.3}, {"step": "CHCHCHCHC* → CCHCHCHC* + H*", "times": "1/4", "rev-vdW-DF2": [-0.28, 0.38, 10.7, 11.3, 11.7], "r²SCAN+rVV10": [-0.33, 0.32, 11.4, 11.9, 12.2], "optB88-vdW": [-0.19, 0.41, 10.4, 11.0, 11.4], "RPBE": [-0.08, 0.38, 10.7, 11.3, 11.7], "bonds_at_the_saddle": "C–H 1.38 Å", "log10_prefactor": 14.6}, {"step": "CCHCHCHC* → CCHCHCC* + H*", "times": "1/4", "rev-vdW-DF2": [-0.01, 0.83, 5.9, 7.2, 8.1], "r²SCAN+rVV10": [-0.2, 0.75, 6.8, 7.9, 8.8], "optB88-vdW": [0.1, 0.96, 4.5, 6.0, 7.1], "RPBE": [-0.12, 0.91, 5.0, 6.5, 7.5], "bonds_at_the_saddle": "C–H 1.61 Å", "log10_prefactor": 14.5}, {"step": "(Cp)* + H* → CpH*", "times": "3/4", "rev-vdW-DF2": [0.3, 1.01, 2.0, 3.9, 5.3], "r²SCAN+rVV10": [0.38, 1.07, 1.4, 3.4, 4.8], "optB88-vdW": [0.21, 1.03, 1.8, 3.7, 5.1], "RPBE": [0.13, 1.02, 1.8, 3.8, 5.1], "bonds_at_the_saddle": "C–H 1.46 Å", "log10_prefactor": 12.8}, {"step": "CpH* → CpH(g)", "times": "3/4", "rev-vdW-DF2": [3.32, 3.32, -16.3, -10.3, -6.2], "r²SCAN+rVV10": [3.75, 3.75, -21.0, -14.2, -9.4], "optB88-vdW": [3.2, 3.2, -15.1, -9.3, -5.3], "RPBE": [2.1, 2.1, -3.4, 0.4, 3.0], "log10_prefactor": 18.9}, {"step": "CH2CHCHCH2* → CH2CHCHCH2(g)", "rev-vdW-DF2": [3.38, 3.38, -17.4, -11.2, -6.9], "r²SCAN+rVV10": [3.8, 3.8, -21.8, -14.9, -10.0], "optB88-vdW": [3.26, 3.26, -16.0, -10.1, -5.9], "RPBE": [2.25, 2.25, -5.4, -1.3, 1.6], "log10_prefactor": 18.5}, {"step": "Ir* → Ir(s)", "reaction_energy_eV": {"rev-vdW-DF2": -0.52, "r²SCAN+rVV10": -0.51, "optB88-vdW": -0.49, "RPBE": -0.47}}]}, {"dose": "NH3", "sum": "1/4 CCHCHCC* + 5/4 NH3(g) → 5/4 HCN(g) + 3/2 H2(g)", "steps": [{"step": "CCHCHCC* → CCHCHC* + C*", "times": "1/4", "rev-vdW-DF2": [-0.04, 1.28, 0.4, 2.7, 4.4], "r²SCAN+rVV10": [-0.12, 1.35, -0.3, 2.1, 3.8], "optB88-vdW": [-0.05, 1.14, 1.9, 4.0, 5.4], "RPBE": [-0.05, 1.12, 2.1, 4.1, 5.5], "bonds_at_the_saddle": "C–C 2.39 Å", "log10_prefactor": 14.0}, {"step": "CCHCHC* → CHCHC* + C*", "times": "1/4", "rev-vdW-DF2": [-0.35, 1.17, 1.0, 3.1, 4.6], "r²SCAN+rVV10": [-0.51, 1.11, 1.6, 3.6, 5.0], "optB88-vdW": [-0.35, 1.21, 0.6, 2.8, 4.3], "RPBE": [-0.3, 1.25, 0.2, 2.4, 4.0], "bonds_at_the_saddle": "C–C 1.73 Å", "log10_prefactor": 13.4}, {"step": "CHCHC* → CHC* + CH*", "times": "1/4", "rev-vdW-DF2": [-0.16, 1.4, -1.1, 1.4, 3.2], "r²SCAN+rVV10": [-0.22, 1.37, -0.8, 1.6, 3.4], "optB88-vdW": [-0.1, 1.43, -1.5, 1.1, 2.9], "RPBE": [-0.15, 1.45, -1.6, 1.0, 2.8], "bonds_at_the_saddle": "C–C 2.07 Å", "log10_prefactor": 13.7}, {"step": "NH3(g) → NH3*", "times": "5/4", "rev-vdW-DF2": [-1.46, 0.0, 5.3, 5.2, 5.2], "r²SCAN+rVV10": [-1.63, 0.0, 5.3, 5.2, 5.2], "optB88-vdW": [-1.43, 0.0, 5.3, 5.2, 5.2], "RPBE": [-0.95, 0.0, 5.3, 5.2, 5.2]}, {"step": "CHC* → CH* + C*", "times": "1/4", "rev-vdW-DF2": [0.23, 1.35, -0.8, 1.7, 3.4], "r²SCAN+rVV10": [0.16, 1.33, -0.7, 1.8, 3.5], "optB88-vdW": [0.19, 1.31, -0.4, 1.9, 3.6], "RPBE": [0.15, 1.32, -0.5, 1.9, 3.6], "bonds_at_the_saddle": "C–C 2.28 Å", "log10_prefactor": 13.5}, {"step": "NH3* → NH2* + H*", "times": "5/4", "rev-vdW-DF2": [-0.61, 0.92, 4.3, 5.8, 6.8], "r²SCAN+rVV10": [-0.71, 0.9, 4.5, 5.9, 6.9], "optB88-vdW": [-0.57, 0.96, 3.8, 5.3, 6.4], "RPBE": [-0.53, 0.99, 3.5, 5.1, 6.2], "bonds_at_the_saddle": "N–H 1.37 Å", "log10_prefactor": 13.8}, {"step": "NH2* → NH* + H*", "times": "5/4", "rev-vdW-DF2": [0.11, 1.38, 0.6, 2.8, 4.4], "r²SCAN+rVV10": [0.07, 1.41, 0.3, 2.5, 4.1], "optB88-vdW": [0.14, 1.44, -0.1, 2.2, 3.9], "RPBE": [0.14, 1.51, -0.8, 1.6, 3.4], "bonds_at_the_saddle": "N–H 1.48 Å", "log10_prefactor": 14.9}, {"step": "CH* → C* + H*", "times": "1/2", "rev-vdW-DF2": [0.05, 0.94, 4.4, 6.0, 7.1], "r²SCAN+rVV10": [-0.08, 0.89, 4.9, 6.4, 7.4], "optB88-vdW": [0.09, 0.99, 3.9, 5.5, 6.7], "RPBE": [0.12, 0.99, 3.9, 5.5, 6.7], "bonds_at_the_saddle": "C–H 1.51 Å", "log10_prefactor": 14.2}, {"step": "NH* → H* + N*", "times": "5/4", "rev-vdW-DF2": [-0.14, 1.17, 2.2, 4.1, 5.4], "r²SCAN+rVV10": [-0.24, 1.15, 2.4, 4.2, 5.5], "optB88-vdW": [-0.11, 1.23, 1.5, 3.5, 4.9], "RPBE": [-0.13, 1.27, 1.0, 3.1, 4.6], "bonds_at_the_saddle": "N–H 1.41 Å", "log10_prefactor": 14.3}, {"step": "C* + N* → CN*", "times": "5/4", "rev-vdW-DF2": [0.1, 1.28, -0.5, 1.8, 3.5], "r²SCAN+rVV10": [0.18, 1.38, -1.7, 0.9, 2.7], "optB88-vdW": [0.16, 1.32, -1.0, 1.5, 3.2], "RPBE": [0.27, 1.41, -1.9, 0.7, 2.5], "bonds_at_the_saddle": "C–N 2.09 Å", "log10_prefactor": 13.1}, {"step": "CN* + H* → HCN*", "times": "5/4", "rev-vdW-DF2": [0.4, 0.92, 3.3, 5.0, 6.3], "r²SCAN+rVV10": [0.54, 0.98, 2.7, 4.5, 5.8], "optB88-vdW": [0.24, 0.92, 3.3, 5.0, 6.2], "RPBE": [0.12, 0.92, 3.3, 5.0, 6.2], "bonds_at_the_saddle": "C–H 1.49 Å", "log10_prefactor": 13.1}, {"step": "HCN* → HCN(g)", "times": "5/4", "rev-vdW-DF2": [2.01, 2.01, -4.5, -0.9, 1.6], "r²SCAN+rVV10": [2.27, 2.27, -7.3, -3.2, -0.4], "optB88-vdW": [1.92, 1.92, -3.6, -0.1, 2.3], "RPBE": [1.42, 1.42, 1.8, 4.3, 6.0], "log10_prefactor": 16.7}, {"step": "2 H* → H2*, with no saddle by assumption", "times": "3/2", "note": "Many starts of H2* fell apart as they relaxed on the learned potential PET-MAD, so the simulation lets it split and rejoin with no saddle, beside any path that has one. DFT didn't test that.", "reaction_energy_eV": {"rev-vdW-DF2": 1.48, "r²SCAN+rVV10": 1.76, "optB88-vdW": 1.35, "RPBE": 1.31}}, {"step": "H2* → H2(g)", "times": "3/2", "rev-vdW-DF2": [0.06, 0.06, 11.6, 11.6, 11.5], "r²SCAN+rVV10": [0.07, 0.07, 11.5, 11.5, 11.4], "optB88-vdW": [0.07, 0.07, 11.4, 11.4, 11.4], "RPBE": [-0.02, 0.0, 12.4, 12.2, 12.1], "log10_prefactor": 12.1}]}]}, "competing_reactions": {"fastest_steps_of_each_reactant_and_ligand": {"Ir(CH2CHCHCH2)(Cp)*": [{"step": "Ir(CH2CHCHCH2)(Cp)* → Ir(CH2CHCHCH2)* + (Cp)*", "note": "Its top is the highest of several saddles.", "rev-vdW-DF2": [-1.84, 0.04, 12.3, 12.4, 12.5], "r²SCAN+rVV10": [-1.92, 0.05, 12.3, 12.4, 12.4], "optB88-vdW": [-1.84, 0.02, 12.6, 12.6, 12.6], "RPBE": [-2.14, 0.05, 12.2, 12.3, 12.4], "bonds_at_the_saddle": "Ir–C 2.22 Å", "log10_prefactor": 12.8}, {"step": "Ir(CH2CHCHCH2)(Cp)* → Ir(Cp)* + CH2CHCHCH2*", "values": "as above"}, {"step": "Ir(CH2CHCHCH2)(Cp)* → Ir(CH2CHCCH2)(Cp)* + H*", "note": "Its top is the highest of several saddles.", "rev-vdW-DF2": [-1.29, 0.28, 11.7, 12.0, 12.3], "r²SCAN+rVV10": [-1.39, 0.33, 11.2, 11.7, 12.0], "optB88-vdW": [-1.24, 0.25, 12.1, 12.4, 12.6], "RPBE": [-1.4, 0.28, 11.7, 12.1, 12.4], "bonds_at_the_saddle": "C–H 1.46 Å", "log10_prefactor": 14.6}, {"step": "Ir(CH2CHCHCH2)(Cp)* → Ir(CH2CHCHCH2)Cp(g)", "rev-vdW-DF2": [4.46, 4.46, -28.8, -20.4, -14.6], "r²SCAN+rVV10": [5.11, 5.11, -35.6, -26.1, -19.5], "optB88-vdW": [4.29, 4.29, -27.0, -18.9, -13.4], "RPBE": [1.84, 1.84, -0.8, 2.6, 5.0], "log10_prefactor": 18.8}], "NH3*": [{"step": "NH3* → NH2* + H*", "values": "as above"}, {"step": "NH3* + NH* → 2 NH2*", "rev-vdW-DF2": [-0.72, 0.8, 4.1, 5.4, 6.2], "r²SCAN+rVV10": [-0.78, 0.85, 3.6, 4.9, 5.9], "optB88-vdW": [-0.71, 0.8, 4.1, 5.3, 6.2], "RPBE": [-0.67, 0.92, 2.8, 4.3, 5.4], "bonds_at_the_saddle": "N–H 1.24 Å, H–N 1.38 Å", "log10_prefactor": 12.4}, {"step": "NH3* → NH3(g)", "rev-vdW-DF2": [1.46, 1.46, 1.0, 3.4, 5.1], "r²SCAN+rVV10": [1.63, 1.63, -0.8, 2.0, 3.9], "optB88-vdW": [1.43, 1.43, 1.3, 3.7, 5.4], "RPBE": [0.95, 0.95, 6.4, 7.9, 9.0], "log10_prefactor": 16.3}], "CH2CHCHCH2*": [{"step": "CH2CHCHCH2* → CH2CHCCH2* + H*", "rev-vdW-DF2": [0.2, 0.84, 4.8, 6.2, 7.2], "r²SCAN+rVV10": [0.1, 0.78, 5.4, 6.7, 7.6], "optB88-vdW": [0.28, 0.93, 3.8, 5.4, 6.5], "RPBE": [0.36, 1.0, 3.1, 4.8, 6.0], "bonds_at_the_saddle": "C–H 1.46 Å", "log10_prefactor": 13.5}, {"step": "CH2CHCHCH2* → CH2CHCHCH2(g)", "values": "as above"}], "(Cp)*": [{"step": "(Cp)* → cyclo[CCHCHCHCH]* + H*", "values": "as above"}]}, "the_precursor_alone": {"about": "One dose and purge of the precursor on the clean face at 400 °C, in rev-vdW-DF2's simulation.", "gases_given_off_less_taken_up_per_nm2": {"H2(g)": 6.6, "Ir(CH2CHCHCH2)Cp(g)": -6.5, "CH2CHCHCH2(g)": 3.9, "CpH(g)": 3.1, "CH2CHCCH(g)": 2.4, "C2H2(g)": 0.042}, "left_on_each_nm2": {"CCHCHCC*": 3.1, "CCHC*": 0.9}, "doubt": "For its gases to leave at 400 °C, the model's crowding has to weaken their binding: CH2CHCCH's by at least 1.4 eV. On a real face they may stay, or react in another way.", "one_of_its_routes": "Ir(CH2CHCHCH2)Cp(g) → Ir(s) + 3/4 CpH(g) + CH2CHCHCH2(g) + 1/4 CCHCHCC*", "steps": [{"step": "Ir(CH2CHCHCH2)Cp(g) → Ir(CH2CHCHCH2)(Cp)*", "values": "as above"}, {"step": "Ir(CH2CHCHCH2)(Cp)* → Ir(Cp)* + CH2CHCHCH2*", "values": "as above"}, {"step": "Ir(Cp)* → Ir* + (Cp)*", "values": "as above"}, {"step": "(Cp)* → cyclo[CCHCHCHCH]* + H*", "times": "1/4", "values": "as above"}, {"step": "cyclo[CCHCHCHCH]* → CHCHCHCHC*", "times": "1/4", "values": "as above"}, {"step": "CHCHCHCHC* → CCHCHCHC* + H*", "times": "1/4", "values": "as above"}, {"step": "CCHCHCHC* → CCHCHCC* + H*", "times": "1/4", "values": "as above"}, {"step": "(Cp)* + H* → CpH*", "times": "3/4", "values": "as above"}, {"step": "CpH* → CpH(g)", "times": "3/4", "values": "as above"}, {"step": "CH2CHCHCH2* → CH2CHCHCH2(g)", "values": "as above"}, {"step": "Ir* → Ir(s)", "values": "as above"}]}, "by_thermodynamics": {"about": "Each reactant's most favourable overall reaction by itself or with the film, whatever its rate, among the calculated solids and this network's gases, by rev-vdW-DF2's free energy at 300 °C.", "Ir(CH2CHCHCH2)Cp": {"reaction": "Ir(CH2CHCHCH2)Cp(g) → Ir(s) + 25/4 C(s) + 11/4 CH4(g)", "electronic energy, and free energy at 200, 300 and 400 °C with each gas at 1 bar, in eV": {"rev-vdW-DF2": [-5.25, -6.23, -6.42, -6.59], "r²SCAN+rVV10": [-5.4, -6.39, -6.57, -6.75], "optB88-vdW": [-5.38, -6.36, -6.55, -6.72], "RPBE": [-4.21, -5.2, -5.38, -5.56]}, "agreement": "The functionals agree on the sign at 300 °C, where they differ by up to 1.19 eV, or 19% of its mean size."}, "NH3": {"reaction": "NH3(g) → 3/2 H2(g) + 1/2 N2(g)", "electronic energy, and free energy at 200, 300 and 400 °C with each gas at 1 bar, in eV": {"rev-vdW-DF2": [0.84, -0.01, -0.12, -0.24], "r²SCAN+rVV10": [0.99, 0.14, 0.03, -0.09], "optB88-vdW": [0.77, -0.08, -0.19, -0.31], "RPBE": [0.8, -0.05, -0.16, -0.28]}, "agreement": "The functionals disagree on the sign at 300 °C, where they differ by up to 0.22 eV, or 176% of its mean size."}}, "decomposition_in_the_gas": {"method": "Single points in Gaussian bases in our DFT code, on PBE0-D3(BJ) structures, for the single steps that a search with the learned potential OrbMol-v2 found likeliest. Saddles have transition-state theory's rates, and bonds that break without one a ceiling, from rejoining at every collision. The rates are for 10 Pa of the vapour in 100 Pa of N2, and are forward ones alone, so less is lost where the products rejoin. Surfaces, chains and routes of several steps aren't counted, and can be far faster. Against 5 measured rates of silanes' and aluminium alkyls' eliminations at high pressure, the rates were off by a mean factor of 18.1 in ωB97M-V, 19.8 in PBE0-D3(BJ) and 86.0 in r²SCAN-D4. As free-energy barriers, in ωB97M-V, 8 differences between them of over 0.2 eV (0.68 on average) were 29% off, and 100% had the right sign. So ωB97M-V missed our pass mark (tenfold, with differences under 50% off and 85% right in sign). No transition metal's rate was checked, nor the slowing at low pressure. These rates aren't in the simulation.", "Ir(CH2CHCHCH2)Cp": {"fastest_at_400_°C": "Ir(CH2CHCHCH2)Cp → IrCp + CH2CHCHCH2", "log10 of a ceiling on the calculated channels' forward rate per second at 200, 300 and 400 °C": {"ωB97M-V": [-28.4, -20.1, -14.1], "PBE0-D3(BJ)": [-26.9, -19.2, -13.7], "r²SCAN-D4": [-26.0, -18.4, -13.0], "ωB97M(2)": [-28.5, -20.4, -14.8], "CCSD(T)": [-28.2, -20.2, -14.5]}}, "NH3": {"fastest_at_400_°C": "NH3 → NH2 + H", "log10 of a ceiling on the calculated channels' forward rate per second at 200, 300 and 400 °C": {"ωB97M-V": [-38.2, -29.6, -23.6], "PBE0-D3(BJ)": [-36.8, -28.6, -22.7], "r²SCAN-D4": [-36.3, -28.1, -22.3], "ωB97M(2)": [-38.4, -29.8, -23.8], "CCSD(T)": [-37.9, -29.4, -23.5]}}}}, "simulated_growth": {"about": "Simulated every 25 °C. Growth is the metal's atoms a nm² in the last cycle, and counts from 0.15. It's unlimited, as in chemical vapour deposition, if it's over 30 or if a dose of the precursor by itself still deposits over a quarter as much after 200 to 1,900 s of it, on the shared steps, which lack any traps or routes that this cycle's add. That deposit may then still be changing, by tenfold or more. What one reactant deposits otherwise is named at about that share, and etching is a net loss of the metal. Such rates assume an endless supply of gas. Self-limited growth needn't be saturated, since the cycle may clear the residues that stop a reactant by itself. A window is where growth is self-limited, the metal's share of the deposit is within 9 at.% of the film's, the precursor doesn't go on depositing with its residues, and no foreign solid is named. One is named only if it's favoured at the end of every dose (in unlimited growth, of the precursor's), among the elements and the incomplete set of compounds, nearly all binary, that were calculated. The face also has to hold over one atom a nm² of each of its foreign elements, even if only in whole ligands, so a solid may be favoured within a window too. Of several, the one that gains most for each of its atoms is named, though another may be more stable. Where the cycles swing, and no solid passes that test in all of them, one that passes it in over half of them is named. All four functionals put every checked deposition from a halide, a carbonyl or RuO4 too far uphill, by about half of its enthalpy's mean size, so a lack of growth, or etching, may be false even where they agree.", "doubt": "In the model all sites are alike, and each fragment and top has the best place that was found, so on this face every site can act as the step's edge, and the terraces have no paths of their own. As the precursor lands, a ligand already lets go of much of its hold on the metal, so its binding includes that, and its first barriers aren't those of the whole molecule. Whether a search finds such a form is partly chance, and can make similar precursors' binding differ by over 2 eV. The precursor's carbon has no sink in the model's main runs, so any that stays shuts the face, and limits the growth by assumption. A lack of deposition by the precursor alone, or a window's upper end, is therefore no sign that it's stable. In the other limit, if its carbon can also become graphite with no barrier, which may be too easy, the precursor alone first goes on depositing at 375 °C in rev-vdW-DF2. Only bare C atoms and chains become graphite, so any other fragments can jam the face, and delay that by over 100 K. At 375 °C in r²SCAN+rVV10 the cycles don't settle, but swing, and their mean is given. Such swings need the model's uniform layer, and may not be real. Whether rev-vdW-DF2 has a window rests on which adsorbates are assumed to crowd each other.", "rev-vdW-DF2": {"outcomes": {"50 to 125 °C": "no growth of Ir, with solid C favoured", "150 to 175 °C": "self-limited growth, with solid C favoured", "200 to 325 °C": "no growth of Ir, with solid C favoured", "350 to 650 °C": "self-limited growth"}, "°C": [100, 150, 200, 250, 300, 350, 400], "Ir in a cycle": [0.022, 0.24, 0.12, 0.013, 0.0051, 7.7, 6.2], "Ir from the precursor alone, with no sink for its carbon": [0, 0.012, 0.007, 0, 0, 0, 0], "Ir from the precursor alone, if its residues can form solids, and its carbon graphite, with no barrier": [0, 0.012, 0.0073, 0, 0.016, 0.016, 7.2], "still_changing_in_the_last_cycle": "200 °C", "earlier_cycles_that_did_grow_where_the_last_doesn't,_if_ten_or_more": {"200 °C": 93, "225 °C": 15}, "C left in broken ligands by its first dose": [8.6, 8.6, 8.9, 16, 18, 18, 18], "at_125_°C_where_the_cycles_give_no_growth": {"left_on_each_nm2": {"H*": 5.5, "NH2*": 3.0, "Ir(cyclo[CCHCHCHCH])(CH2CHCHCH2)*": 1.6}, "most_limiting_step": "Ir(CH2CHCHCH2)(Cp)* → Ir(Cp)* + CH2CHCHCH2*, in the dose and purge of Ir(CH2CHCHCH2)Cp. Its barrier on the bare face is 0.16 eV. Made ten times faster both ways, it raises the growth a few cycles later from 0.037 to 0.16, the most of 17 tried that pile up no residue. Over the last 20 of 200 more cycles the mean growth is 0.16 with that haste, and 0.037 without."}}, "r²SCAN+rVV10": {"outcomes": {"50 to 150 °C": "no growth of Ir, with solid C favoured", "175 to 200 °C": "self-limited growth, with solid C favoured", "225 to 350 °C": "no growth of Ir, with solid C favoured", "375 °C": "self-limited growth, with solid C favoured", "400 to 650 °C": "self-limited growth"}, "°C": [100, 150, 200, 250, 300, 350, 400], "Ir in a cycle": [0, 0.089, 0.26, 0, 0.019, 0, 4.0], "Ir from the precursor alone, with no sink for its carbon": [0, 0, 0.014, 0, 0, 0, 0], "Ir from the precursor alone, if its residues can form solids, and its carbon graphite, with no barrier": [0, 0, 0.015, 0, 0, 0.023, 5.1], "still_changing_in_the_last_cycle": "200 °C", "earlier_cycles_that_did_grow_where_the_last_doesn't,_if_ten_or_more": {"225 °C": 15}, "where_the_layer_swings_from_cycle_to_cycle_so_that_the_last_ones'_mean_is_given": "375 °C", "C left in broken ligands by its first dose": [9.6, 9.7, 11, 14, 18, 18, 18], "at_150_°C_where_the_cycles_give_no_growth": {"left_on_each_nm2": {"H*": 5.6, "NH2*": 3.5, "Ir(cyclo[CCHCHCHCH])(CH2CHCHCH2)*": 1.4, "NH3*": 0.61}, "most_limiting_step": "Ir(CH2CHCHCH2)(Cp)* → Ir(Cp)* + CH2CHCHCH2*, in the dose and purge of Ir(CH2CHCHCH2)Cp. Its barrier on the bare face is 0.16 eV. Made ten times faster both ways, it raises the growth a few cycles later from 0.089 to 0.37, the most of 16 tried that pile up no residue. Over the last 20 of 200 more cycles the mean growth is 0.36 with that haste, and 0.087 without."}}, "optB88-vdW": {"outcomes": {"50 to 125 °C": "no growth of Ir, with solid C favoured", "150 to 200 °C": "self-limited growth, with solid C favoured", "225 to 300 °C": "no growth of Ir, with solid C favoured", "325 to 600 °C": "self-limited growth", "625 to 650 °C": "unlimited growth, with solid C favoured"}, "°C": [100, 150, 200, 250, 300, 350, 400], "Ir in a cycle": [0.094, 1.0, 0.7, 0.026, 0, 17, 13], "Ir from the precursor alone, with no sink for its carbon": [0, 0.029, 0.0081, 0, 0, 0, 0], "Ir from the precursor alone, if its residues can form solids, and its carbon graphite, with no barrier": [0, 0.029, 0.0088, 0.025, 0, 22, 16], "still_changing_in_the_last_cycle": "200 and 250 °C", "earlier_cycles_that_did_grow_where_the_last_doesn't,_if_ten_or_more": {"225 °C": 20, "250 °C": 36, "275 °C": 15}, "C left in broken ligands by its first dose": [8.3, 8.3, 8.7, 16, 18, 18, 18], "at_125_°C_where_the_cycles_give_no_growth": {"left_on_each_nm2": {"H*": 5.5, "NH2*": 2.7, "Ir(cyclo[CCHCHCHCH])(CH2CHCHCH2)*": 1.7, "N*": 0.057}, "most_limiting_step": "Ir(CH2CHCHCH2)(Cp)* → Ir(Cp)* + CH2CHCHCH2*, in the dose and purge of Ir(CH2CHCHCH2)Cp. Its barrier on the bare face is 0.17 eV. Made ten times faster both ways, it raises the growth a few cycles later from 0.15 to 1.2, the most of 16 tried that pile up no residue. Over the last 20 of 200 more cycles the mean growth is 1.2 with that haste, and 0.15 without."}}, "RPBE": {"outcomes": {"50 to 275 °C": "no growth of Ir, with solid C favoured", "300 to 325 °C": "self-limited growth, with solid C favoured", "350 to 650 °C": "self-limited growth"}, "°C": [100, 150, 200, 250, 300, 350, 400], "Ir in a cycle": [0, 0, 0, 0, 0.42, 5.3, 3.7], "Ir from the precursor alone, with no sink for its carbon": [0, 0.027, 0, 0, 0, 0, 0], "Ir from the precursor alone, if its residues can form solids, and its carbon graphite, with no barrier": [0, 0.027, 0, 0, 7.6, 8.9, 18], "still_changing_in_the_last_cycle": "75, 125 and 225 °C", "earlier_cycles_that_did_grow_where_the_last_doesn't,_if_ten_or_more": {"100 °C": 12, "125 °C": 13, "150 °C": 32, "175 °C": 22, "200 °C": 10, "250 °C": 11, "275 °C": 11}, "C left in broken ligands by its first dose": [2.6, 3.1, 7.5, 13, 14, 16, 16], "at_275_°C_where_the_cycles_give_no_growth": {"left_on_each_nm2": {"N*": 3.4, "CCHC*": 3.1, "CHCHC*": 2.2, "C2*": 0.15}, "most_limiting_step": "CHC* → CH* + C*, in the dose and purge of NH3. Its barrier on the bare face is 1.32 eV. Made ten times faster both ways, it raises the growth a few cycles later from 0.11 to 7.9, the most of 30 tried that pile up no residue. Over the last 20 of 200 more cycles the mean growth is 7.9 with that haste, and 0.11 without."}}, "rev-vdW-DF2, if every adsorbate crowds every other": {"50 to 625 °C": "no growth of Ir, with solid C favoured", "650 °C": "unlimited growth, with solid C favoured"}}, "one_simulated_cycle": {"about": "Cycle 7 of rev-vdW-DF2's simulation at 375 °C, on each nm². Only the largest amounts are given.", "doses": [{"dose": "Ir(CH2CHCHCH2)Cp", "gases_given_off_less_taken_up": {"Ir(CH2CHCHCH2)Cp(g)": -7.3, "H2(g)": 4.9, "CH2CHCHCH2(g)": 4.8, "CpH(g)": 4.1, "CH2CHCCH(g)": 2.3, "N2(g)": 0.12, "HCN(g)": 0.063}, "left_after_its_purge": {"CCHCHCC*": 3.0, "CCHC*": 1.1, "N*": 0.96}}, {"dose": "NH3", "gases_given_off_less_taken_up": {"H2(g)": 120000, "NH3(g)": -78000, "N2(g)": 39000, "HCN(g)": 16, "CpH(g)": 0.049}, "left_after_its_purge": {"N*": 1.2, "C*": 0.65, "C2*": 0.62, "CN*": 0.067}}]}, "simulated_window_up_to_400_°C": {"rev-vdW-DF2": "350 to 400 °C", "r²SCAN+rVV10": "400 °C", "optB88-vdW": "325 to 400 °C", "RPBE": "350 to 400 °C", "agreement": "All have one, and share 400 °C.", "rev-vdW-DF2, if every adsorbate crowds every other": "none", "what the precursor's own deposition leaves of each window if its carbon can also become graphite with no barrier": {"rev-vdW-DF2": "350 °C", "r²SCAN+rVV10": "none", "optB88-vdW": "325 °C", "RPBE": "none"}, "caveat": "Within rev-vdW-DF2's window, a long dose of the precursor by itself favours solid C. It might go on decomposing on that solid, which the model can't show, so a real window may end far lower.", "solids_within_a_cycle": "At 375 °C rev-vdW-DF2 favours solid C after Ir(CH2CHCHCH2)Cp, by 1.24 eV an atom. The model keeps such atoms on top, for another dose to remove, so a real film may be less pure, or that solid.", "self-limited growth, without the window's other conditions": {"rev-vdW-DF2": "150 to 175 and 350 to 400 °C", "r²SCAN+rVV10": "175 to 200 and 375 to 400 °C", "optB88-vdW": "150 to 200 and 325 to 400 °C", "RPBE": "300 to 400 °C"}}}